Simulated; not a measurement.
{"formula": "PtP2O6", "space_group": "Pmna", "property": "point defect", "of": {"defect": "O vacancy", "site": ["O", "8i", 0.114, 0.264, 0.8277]}, "method": {"name": "DD-RSH-CAM supercell at one k-point, with the atoms held where r²SCAN left them after a search in PBEsol, and corrected for its size", "program": "VASP 6.6.1, with our DFT code for the band gap and the permittivities, and pydefect 0.10.1 for the correction", "known_error": "Seven anion vacancies' levels were 0.2 eV from measured ones on average."}, "notes": ["Only the nearest neighbours are listed, so longer bonds may be left out.", "The remaining notes are on the crystal's structure and ground state.", "In our tests on compounds of Rh, Ir, Pd, Pt or Au with oxygen or a halogen, the gap in r²SCAN was typically 30 to 50% narrower than HSE06's, which may itself be too wide.", "With spin–orbit coupling a gap in r²SCAN is usually too narrow, so it needn't be nearer the real one than the gap without."], "caution": "Some of these results are doubtful; see the notes after them.", "structure": {"cell": {"a": 12.47, "b": 4.584, "c": 4.286}, "sites": [["Pt", "2a", 0, 0, 0], ["P", "4f", 0.1723, 0.5, 0], ["O", "4g", 0.25, 0.3531, 0.25], ["O", "8i", 0.114, 0.264, 0.8277]], "relaxed_in": "r²SCAN", "starting_structure": "a guess, made by putting other elements into another crystal's structure, and relaxing or resizing it with learned potentials"}, "values": {"host_band_gap_eV": 7.16, "stable_charges": [0, -1, -2], "further_charges_may_be_stable": true, "transition_levels": [{"charges": "0/-1", "above_valence_band_eV": 4.78, "below_conduction_band_eV": 2.38}, {"charges": "-1/-2", "above_valence_band_eV": 6.18, "below_conduction_band_eV": 0.97}]}, "ground_state": {"method": "r²SCAN", "program": "our DFT code", "energy_above_hull_meV_per_atom": 0, "magnetic_order": "none"}, "notes_on_the_results": {"notes": ["Charges from +2 to −4 were calculated, in a supercell of 90 atoms whose images lie 9.7 Å apart. There, at one mean-value k-point, away from Γ, VASP relaxed 13 defect structures with PBEsol, and then, with r²SCAN, the best at each charge that the defect held. A relaxation stops, often at its first step in the second functional, once it is predicted to gain under 4 meV more in the first or 8 meV in the second, and that gain is counted. One that runs out of steps may have up to 50 meV left. The size correction (after Kumagai and Oba) uses a static permittivity of 4.2 to 5.4 by axis. Of two sites it is on the one that is lowest at a charge of +2, by 1.59 eV in PBEsol. Its other charges were started only there, and on another site its levels may differ.", "VASP then ran DD-RSH-CAM on three of the defect's structures and on the perfect cell, with the atoms held. Those are the states that were stable in r²SCAN or might become so, and the hybrid hasn't tested any other charge. The valence-band top is the perfect cell's highest level, moved by r²SCAN's step from its k-point to the true top, and the gap of 7.2 eV is DD-RSH-CAM's by our DFT code. These values leave out spin–orbit coupling, which narrows the ground state's gap by 0.22 eV. DD-RSH-CAM's share of exact exchange falls from 100% at short range to 33% at long range, which is the inverse of the crystal's electronic permittivity, and is half way between at 0.4 Å. Where a band edge is made of d levels whose shell isn't full, DD-RSH-CAM's gap can be far too wide: by 1 to 3 eV in the monoxides from MnO to NiO (Liu et al., 2020, J. Phys.: Condens. Matter 32, 015502). In our tests it is 0.7 eV too wide in TiO₂, whose shell is empty, and in LiCoO₂, whose cobalt has no moment, it is 6.5 eV where HSE06 gives 4.2.", "As the Fermi level rises through the gap, the defect's charge goes from 0 to −1, then −2. (0/−1) lies 4.78 eV above the valence-band top and 2.38 eV below the conduction-band bottom. (−1/−2) lies 6.18 eV above the valence-band top and 0.97 eV below the conduction-band bottom. No positive state was found to be stable in the gap.", "Counting from the valence-band top, the study from r²SCAN's energies, in HSE06's gap of 4.4 eV, has (0/−1) at 3.15 eV; (−1/−2) at 3.85 eV. That puts (0/−1) 1.24 eV and (−1/−2) 0.54 eV below HSE06's conduction-band bottom.", "At a charge of 0, its nearest P (at first 1.50 Å away) moves about 0.2 Å inwards. At a charge of −1, with one unpaired electron and 80% of the atoms' spin on one Pt, its nearest P (at first 1.50 Å away) moves about 0.15 Å inwards. At a charge of −2, one Pt atom nearby moves 1.4 Å, and then has 2 P at 2.08 to 2.49 Å and 1 O at 2.08 Å.", "At a charge of 0, DD-RSH-CAM leaves a force of 2.0 eV/Å, net of any in the perfect cell, on an atom, so that state might gain up to some tenths of an eV by relaxing.", "The study in r²SCAN has these doubts, which the hybrid hasn't tested. At a charge of +2, the P that has lost its O may regain a fourth bond by sharing an anion from nearby. Two thirds of such vacancies relaxed to that form in our runs, but no starting structure had it, and this one may have missed it. Of eight that missed it and were repeated in a larger supercell, two reached it there, in zircon-type YVO₄ and ScVO₄, and their energies fell by 1.7 and 1.0 eV. So here the energy at +2 may be too high, and a level too low or missing.", "In the study in r²SCAN, the last electron at a charge of −2 is bound hardly more deeply, if at all, than one that traps itself in the perfect crystal, which gains 1.07 eV with its self-interaction avoided. So it may belong or pass to the host, and that charge may not be stable."]}, "run_times": {"this_property": ["Our DFT code, r²SCAN DFPT permittivity and Born charges with their ground state (18 atoms, 40 k-points, further k-points of its own for the field's response): 14 s on 16 vCPUs (AMD EPYC).", "Our DFT code, RPA@r²SCAN dielectric matrix at one q-point with its ground state (18 atoms, 4 k-points, 1,022 empty bands, 150 eV screening cutoff): 38 s on 16 vCPUs (Intel Xeon).", "Our DFT code, DD-RSH-CAM single point (18 atoms, 36 k-points): 43 s on 16 vCPUs (AMD EPYC).", "Our DFT code, DD-RSH-CAM's screened stand-in single point with band energies (18 atoms, 36 k-points, bands at 6 k-points): 91 s on 16 vCPUs (Intel Xeon).", "Our DFT code, r²SCAN single point (18 atoms, 40 k-points): 14 s on 4 vCPUs (Intel Xeon).", "Our DFT code, HSE06 single point with band energies (18 atoms, 36 k-points, bands at 6 k-points): 83 s on 16 vCPUs (AMD EPYC).", "Our DFT code, r²SCAN single point with band energies (18 atoms, 96 k-points, bands at 4 k-points): 17 s on 4 vCPUs (Intel Xeon).", "Our DFT code, r²SCAN DFPT Γ-point phonons, permittivity and Born charges with their ground state (18 atoms, 40 k-points, further k-points of its own for the field's response): 38 s on 16 vCPUs (AMD EPYC).", "pydefect, finite-size charge corrections, 15 runs: 2 to 6 s each on 4 vCPUs, summing to 37 s.", "Its runs, timed or not, include those on the perfect crystal, and the semilocal search for the defect's structures."]}}